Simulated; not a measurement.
{"formula": "AgPdF3", "space_group": "P2_1/m", "property": "Bader charges", "method": {"name": "r²SCAN, with Bader's analysis of the density", "program": "our DFT code", "known_error": "In our tests on over 100 crystals, our DFT code's and VASP's mean charges of an element differed by 0.01 e in the median, and by about 0.3 e at most, in perchlorates, where our DFT code's match a calculation with all the electrons."}, "notes": ["Sites are numbered by element in the order of the structure's list, and are given only where an element's atoms differ by 0.05 e or more.", "A Bader charge is not an oxidation state: in a salt it's usually smaller, and in an alloy it also counts how the atoms share the space.", "Our own script averages the atoms' charges, and gives any maximum of the density on a bond between two like atoms of a non-metal or metalloid to those atoms.", "The remaining notes are on the crystal's structure and ground state.", "r²SCAN puts Cu's and Ag's filled d levels too high, so such a compound's gap is typically 1 to 2 eV too narrow, and can close."], "values": {"mean_charges_e": {"Ag": 0.77, "Pd": 1.12, "F": -0.63}, "charges_of_unlike_sites_e": {"F1": -0.59, "F2": -0.65}, "mean_basin_volumes_Å3": {"Ag": 18.1, "Pd": 15.2, "F": 12.4}}, "structure": {"cell": {"a": 4.33, "b": 6.733, "c": 4.87, "beta": 96.83}, "sites": [["Ag", "2e", 0.3366, 0.25, 0.413], ["Pd", "2a", 0, 0, 0], ["F", "2e", 0.8316, 0.25, 0.8203], ["F", "4f", 0.2878, 0.5182, 0.7202]], "relaxed_in": "r²SCAN", "starting_structure": "a calculated one from the Alexandria database"}, "ground_state": {"method": "r²SCAN", "program": "our DFT code", "energy_above_hull_meV_per_atom": 7, "magnetic_order": "none"}, "run_times": {"this_property": ["Our DFT code, r²SCAN single point with Bader charges (10 atoms, 252 k-points): 16 s on 4 vCPUs (AMD EPYC)."]}}